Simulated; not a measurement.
{"formula": "In3SnBi", "space_group": "C2/m", "property": "relaxed structure and formation energy", "method": {"name": "r²SCAN+rVV10", "program": "our DFT code"}, "notes": ["The values with spin–orbit coupling rest on a further run, with no atom moved. All the others leave it out.", "The hull is built from a list of measured and predicted phases of these elements, in the same method. Most of those were relaxed by a learned potential and then loosely by DFT, which in a few left the potential's cell as it was.", "Without spin–orbit coupling, which lowers free atoms of Tl, Pb, Bi and Po, the cohesive energy is too high.", "The states at the Fermi level are averaged over about 0.1 eV.", "A label such as In1 counts that element's sites, in the structure's order.", "The formation energy is relative to fcc In, grey Sn and rhombohedral Bi.", "Our list of phases has no other structure of this formula, so none was compared."], "caution": "Some of these results are doubtful; see the notes after them.", "values": {"formation_energy_eV_per_atom": 0.039, "energy_above_hull_meV_per_atom": 55, "cohesive_energy_eV_per_atom": 2.75, "band_gap_eV": 0.0, "states_at_fermi_level_per_eV_per_atom": 0.45, "unenhanced_sommerfeld_coefficient_mJ_per_K2_per_mol_of_atoms": 1.07, "density_g_per_cm3": 7.94, "volume_Å3_per_atom": 28.12, "magnetic_order": "none", "formation_energy_with_spin_orbit_eV_per_atom": 0.036, "band_gap_with_spin_orbit_eV": 0.0, "states_at_fermi_level_with_spin_orbit_per_eV_per_atom": 0.45, "dimensions_of_bonding": 3, "is_polar": false, "nearest_neighbours_Å": {"Sn–Sn": 3.03, "In–In": 3.04, "Sn–Bi": 3.12}, "neighbours": {"In1": "4 In (2 at 3.08, 1 at 3.14 and 1 at 3.21 Å) and 4 Bi (2 at 3.22 and 2 at 3.72 Å)", "In2": "5 In (2 at 3.04, 2 at 3.08 and 1 at 3.14 Å) and 1 Bi at 3.15 Å", "In3": "4 In (2 at 3.04 and 2 at 3.71 Å), 3 Sn (2 at 3.05 and 1 at 3.08 Å) and 1 Bi at 3.18 Å", "Sn": "1 Sn at 3.03 Å, 3 In (2 at 3.05 and 1 at 3.08 Å) and 2 Bi at 3.12 Å", "Bi": "2 Sn at 3.12 Å and 8 In (4 at 3.15 to 3.22 and 4 at 3.72 to 3.83 Å)"}, "lowest_mixture_of_other_formulas": [{"formula": "InBi", "space_group": "F-43m", "share_of_atoms": 0.4, "formation_energy_eV_per_atom": -0.04, "structure_is_from": "the Materials Project"}, {"formula": "In", "share_of_atoms": 0.4}, {"formula": "Sn", "share_of_atoms": 0.2}], "energy_above_that_mixture_meV_per_atom": 55}, "structure": {"cell": {"a": 12.687, "b": 4.212, "c": 10.714, "beta": 100.78}, "sites": [["In", "4i", 0.1275, 0, 0.0074], ["In", "4i", 0.2705, 0, 0.7973], ["In", "4i", 0.3198, 0, 0.3987], ["Sn", "4i", 0.0788, 0, 0.41], ["Bi", "4i", 0.4816, 0, 0.2054]], "relaxed_in": "r²SCAN+rVV10", "before_relaxation": {"source": "a calculated one from the Alexandria database", "space_group": "C2/m", "cell": {"a": 11.613, "b": 4.606, "c": 10.754, "beta": 94.83}, "sites": [["In", "4i", 0.153, 0, 0.0506], ["In", "4i", 0.2479, 0, 0.7494], ["In", "4i", 0.3447, 0, 0.4424], ["Sn", "4i", 0.0542, 0, 0.3643], ["Bi", "4i", 0.4603, 0, 0.1587]]}}, "repeats": [{"of": "relaxation and ground state", "report": ["VASP relaxed In₃SnBi again in r²SCAN+rVV10, from our DFT code's structure but with its own starting spins, with VASP's own PAW files and energies of the elements. Our DFT code's values are in brackets.", "It has space group C2/m, with a = 12.728 Å (12.687 Å), b = 4.239 Å (4.212 Å), c = 10.624 Å (10.714 Å), β = 100.10° (100.78°), and no atom shifted by more than 0.039 Å within the cell.", "Formation energy: 0.038 eV per atom (0.039).", "Volume: 28.21 Å³ per atom (28.12).", "Gap: 0.00 eV (0.00)."], "run_times": {"this_calculation": ["The learned potential PET-OMat, finite-difference Hessian to precondition DFT's relaxation, 2 runs (10 atoms): 9 to 11 s each on 4 vCPUs (Intel Xeon)."]}}], "notes_on_the_results": {"notes": ["DFT reaches this structure both by itself and after a learned potential has taken the relaxation's first steps. No distortion of lower symmetry was looked for, except any that an order of spins or orbitals brings, so the crystal may be unstable against one.", "The crystal's relaxation moved far from the starting structure.", "The InBi in the mixture lies 13 meV per atom below a measured form, which is in space group P4/nmm (COD 9008957).", "No moments survive from a start with parallel spins."], "on_the_method": {"known_error": "On compounds with a large volume per atom in our tests, it missed measured formation enthalpies by 0.06 eV per atom and volumes by 1.7% on average. Its competing phases and elements may have used any of our builds. Put on one zero, their energies agreed within 0.13 meV per atom in nine of ten, but about one magnetic run in fifty ended in another state."}}, "run_times": {"relaxation_and_ground_state": ["The learned potential PET-MAD, first guess at the structure, which DFT may not use (10 atoms): 14 s on 4 vCPUs (Intel Xeon).", "Our DFT code, r²SCAN+rVV10 single point, 2 runs (10 atoms, 40 k-points, spin-polarised): 16 to 17 s each on 4 vCPUs (AMD EPYC).", "Our DFT code, r²SCAN+rVV10 single point, 6 runs (10 atoms): from 6 s (144 k-points, light settings) to 23 s (400 k-points) on 16 vCPUs, summing to 65 s.", "Our DFT code, r²SCAN+rVV10 relaxation, 5 runs (10 atoms): from 11 s (60 k-points, 9 steps) to 39 s (400 k-points, 8 steps) on 16 vCPUs, summing to 2.0 min.", "Our DFT code, r²SCAN+rVV10 single point with band energies (10 atoms, 180 k-points, bands at 236 k-points): 13 s on 16 vCPUs (AMD EPYC).", "Our DFT code, r²SCAN+rVV10 single point with density of states (10 atoms, 96 k-points, 768-point k-mesh for the density of states): 13 s on 16 vCPUs (AMD EPYC).", "Our DFT code, r²SCAN+rVV10+SOC single point with density of states (10 atoms, 96 k-points, 768-point k-mesh for the density of states): 50 s on 16 vCPUs (AMD EPYC).", "Together these used 74 vCPU-minutes."]}}